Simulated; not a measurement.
{"formula": "Pd7Pt2Bi2", "space_group": "Imm2", "property": "relaxed structure and formation energy", "method": {"name": "r²SCAN", "program": "dft", "known_error": "On alloys and other crystals with few anions or none in our tests, it missed measured formation enthalpies by 0.05 eV per atom and volumes by 1.5% on average. Its competing phases and elements may have used any of our builds. Put on one zero, their energies agreed within 0.13 meV per atom in nine of ten, but about one magnetic run in fifty ended in another state."}, "notes": ["A learned potential took the relaxation's first steps, and DFT finished it. No distortion of lower symmetry was looked for, except any that an order of spins or orbitals brings, so the crystal may be unstable against one.", "The values with spin–orbit coupling rest on a further run, with no atom moved. All the others leave it out. In our tests on four compounds of Pb, formation energies lay 0.12 eV per atom below measured enthalpies on average without the coupling, and 0.03 below with it.", "The hull is built from a list of measured and predicted phases of these elements, in the same method. Most of those were relaxed by a learned potential and then loosely by DFT, which in a few left the potential's cell as it was.", "In our tests the cohesive energies of 22 transition metals missed by 0.4 eV per atom on average, and a compound carries its elements' errors in proportion.", "Without spin–orbit coupling, which lowers free atoms of Tl, Pb, Bi and Po, the cohesive energy is too high.", "The states at the Fermi level are averaged over about 0.1 eV.", "A label such as Pd1 counts that element's sites, in the structure's order.", "The formation energy is relative to fcc Pd (ferromagnetic in r²SCAN, unlike the real metal; the moments lower that metal by about 10 meV per Pd atom), fcc Pt and rhombohedral Bi.", "Our list of phases has no other structure of this formula, so none was compared."], "structure": {"cell": {"a": 4.084, "b": 11.652, "c": 8.004}, "sites": [["Pd", "2a", 0, 0, 0], ["Pd", "4d", 0, 0.1677, 0.2434], ["Pd", "4d", 0, 0.3391, 0.4931], ["Pd", "4d", 0, 0.3404, 0.9952], ["Pt", "2a", 0, 0, 0.4842], ["Pt", "2b", 0, 0.5, 0.7433], ["Bi", "4d", 0, 0.16, 0.7439]], "relaxed_in": "r²SCAN", "before_relaxation": {"source": "a calculated one from the Alexandria database", "space_group": "Imm2", "cell": {"a": 4.083, "b": 11.727, "c": 8.195}, "sites": [["Pd", "2a", 0, 0, 0], ["Pd", "4d", 0, 0.1697, 0.2392], ["Pd", "4d", 0, 0.3382, 0.491], ["Pd", "4d", 0, 0.34, 0.9892], ["Pt", "2a", 0, 0, 0.4746], ["Pt", "2b", 0, 0.5, 0.7388], ["Bi", "4d", 0, 0.157, 0.7397]]}}, "values": {"formation_energy_eV_per_atom": -0.163, "energy_above_hull_meV_per_atom": 22, "cohesive_energy_eV_per_atom": 4.22, "band_gap_eV": 0.0, "states_at_fermi_level_per_eV_per_atom": 0.73, "unenhanced_sommerfeld_coefficient_mJ_per_K2_per_mol_of_atoms": 1.73, "density_g_per_cm3": 13.54, "volume_Å3_per_atom": 17.31, "magnetic_order": "none", "formation_energy_with_spin_orbit_eV_per_atom": -0.119, "band_gap_with_spin_orbit_eV": 0.0, "states_at_fermi_level_with_spin_orbit_per_eV_per_atom": 0.72, "dimensions_of_bonding": 3, "is_polar": true, "nearest_neighbours_Å": {"Pd–Pt": 2.74, "Pd–Pd": 2.76, "Pd–Bi": 2.77}, "neighbours": {"Pd1": "6 Pd (2 at 2.76 and 4 at 2.77 Å), 2 Bi at 2.77 Å and 2 Pt at 2.82 Å", "Pd2": "3 Pt (1 at 2.74 and 2 at 2.83 Å), 7 Pd at 2.76 to 2.87 Å and 2 Bi at 2.86 Å [cuboctahedron]", "Pd3": "1 Pt at 2.74 Å, 7 Pd at 2.77 to 2.92 Å and 3 Bi (2 at 2.85 and 1 at 2.90 Å)", "Pd4": "3 Pt (1 at 2.74 and 2 at 2.76 Å), 5 Pd (1 at 2.83, 2 at 2.87 and 2 at 2.92 Å) and 3 Bi (2 at 2.85 and 1 at 2.91 Å)", "Pt1": "6 Pd (2 at 2.74 and 4 at 2.76 Å), 2 Bi at 2.79 Å and 2 Pt at 2.81 Å", "Pt2": "10 Pd (4 at 2.74, 2 at 2.82 and 4 at 2.83 Å) and 2 Pt at 2.81 Å [cuboctahedron]", "Bi": "9 Pd at 2.77 to 2.91 Å and 1 Pt at 2.79 Å"}, "shortest_distances_of_other_pairs_Å": {"Bi–Bi": 3.73}, "lowest_mixture_of_other_formulas": [{"formula": "Pd3Bi", "space_group": "Pmma", "share_of_atoms": 0.667, "formation_energy_eV_per_atom": -0.239, "structure_is_from": "the Materials Project"}, {"formula": "PdPt3", "space_group": "Cmmm", "share_of_atoms": 0.242, "formation_energy_eV_per_atom": -0.03, "structure_is_from": "Alexandria"}, {"formula": "Pd5Bi", "space_group": "C2/m", "share_of_atoms": 0.091, "formation_energy_eV_per_atom": -0.195, "structure_is_from": "Alexandria"}], "energy_above_that_mixture_meV_per_atom": 22}, "notes_on_the_results": {"notes": ["The relaxed crystal is itself among the listed phases, one from Alexandria.", "No lower state came from starting with parallel or opposed spins."]}, "run_times": {"relaxation_and_ground_state": ["The learned potential PET-MAD, first guess at the structure, which DFT may not use (11 atoms): 19 s on 4 vCPUs (AMD EPYC).", "r²SCAN single point, 8 runs (11 atoms): from 27 s to 76 s (both of those: 189 k-points, spin-polarised, light settings) on 4 vCPUs, summing to 5.9 min.", "r²SCAN single point, 5 runs: from 12 s (11 atoms, 540 k-points) to 67 s (22 atoms, 144 k-points, spin-polarised, light settings) on 16 vCPUs, summing to 3.3 min.", "r²SCAN relaxation, 2 runs (11 atoms): 23 s (540 k-points, 5 steps) and 55 s (288 k-points, 6 steps) on 16 vCPUs.", "r²SCAN single point with band energies (11 atoms, 288 k-points, bands at 193 k-points): 31 s on 16 vCPUs (Intel Xeon).", "r²SCAN single point with density of states (11 atoms, 128 k-points, 1,024-point k-mesh for the density of states): 35 s on 16 vCPUs (Intel Xeon).", "r²SCAN+SOC single point with density of states (11 atoms, 128 k-points, 1,024-point k-mesh for the density of states): 43 s on 16 vCPUs (AMD EPYC).", "Together these used 2.1 vCPU-hours."]}}